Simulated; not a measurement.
{"formula": "Mg3Ag2Al7", "space_group": "R-3m", "property": "Bader charges", "method": {"name": "r²SCAN, with Bader's analysis of the density", "program": "our DFT code", "known_error": "In our tests on over 100 crystals, our DFT code's and VASP's mean charges of an element differed by 0.01 e in the median, and by about 0.3 e at most, in perchlorates, where our DFT code's match a calculation with all the electrons."}, "notes": ["Sites are numbered by element in the order of the structure's list, and are given only where an element's atoms differ by 0.05 e or more.", "A Bader charge is not an oxidation state: in a salt it's usually smaller, and in an alloy it also counts how the atoms share the space.", "Our own script averages the atoms' charges, and gives any maximum of the density on a bond between two like atoms of a non-metal or metalloid to those atoms.", "Electrons between the atoms, as in an electride, count as an atom's unless the density has a maximum there."], "values": {"mean_charges_e": {"Mg": 1.56, "Ag": -1.57, "Al": -0.22}, "charges_of_unlike_sites_e": {"Al1": -0.41, "Al2": -0.19}, "mean_basin_volumes_Å3": {"Mg": 7.3, "Ag": 26.9, "Al": 20.6}}, "structure": {"cell": {"a": 5.424, "c": 25.876}, "sites": [["Mg", "3a", 0, 0, 0], ["Mg", "6c", 0, 0, 0.143], ["Ag", "6c", 0, 0, 0.3346], ["Al", "3b", 0, 0, 0.5], ["Al", "18h", 0.164, 0.836, 0.2485]], "relaxed_in": "r²SCAN", "starting_structure": "a calculated one from the Alexandria database"}, "ground_state": {"method": "r²SCAN", "program": "our DFT code", "energy_above_hull_meV_per_atom": 83, "magnetic_order": "none"}, "run_times": {"this_property": ["Our DFT code, r²SCAN single point with Bader charges (12 atoms, 500 k-points): 36 s on 4 vCPUs (AMD EPYC)."]}}